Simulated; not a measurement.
{"formula": "ZrRhSi", "space_group": "Pnma", "property": "plasma frequency and Fermi velocity", "method": {"name": "r²SCAN", "program": "The DFT code and BoltzTraP2 26.3.1", "known_error": "In our tests on 28 metals, its plasma frequencies missed the measured ones by 13% in the median and were mostly too high, most of all in the magnets Fe and FeSn, at 1.7 and 2.6 times the measured."}, "notes": ["BoltzTraP2 interpolated the bands from 470 irreducible k-points. The sums over the Fermi surface are at 300 K, without spin–orbit coupling. The plasma frequency is Drude's, unscreened. All electrons are taken to have one mean free path λ, which isn't calculated. Correlations that make electrons heavier are left out."], "structure": {"cell": {"a": 6.576, "b": 3.929, "c": 7.431}, "sites": [["Zr", "4c", 0.0176, 0.25, 0.1867], ["Rh", "4c", 0.1471, 0.25, 0.5669], ["Si", "4c", 0.2762, 0.25, 0.8859]], "relaxed_in": "r²SCAN", "starting_structure": "a calculated one from the Open Quantum Materials Database"}, "values": {"plasma_frequency_eV": 2.99, "rms_fermi_velocity_1e5_m_per_s": 3.04, "resistivity_times_mean_free_path_1e-16_ohm_m2": 17.3, "lowest_plasma_frequency_eV": 2.52, "highest_plasma_frequency_eV": 3.33, "resistivity_times_mean_free_path_along_best_axis_1e-16_ohm_m2": 14.7, "resistivity_times_mean_free_path_along_worst_axis_1e-16_ohm_m2": 23.9}, "ground_state": {"method": "r²SCAN", "program": "dft", "energy_above_hull_meV_per_atom": 0, "magnetic_order": "none"}, "notes_on_the_results": {"notes": ["The plasma frequency is 3.33 eV along c, 3.05 along b and 2.52 along a, with a root mean square of 2.99.", "The resistivity times λ is 14.7 × 10⁻¹⁶ Ω m² along c, 15.7 along b and 23.9 along a, with a harmonic mean of 17.3."]}, "run_times": {"this_property": ["r²SCAN single point with band energies, 5 runs (12 atoms, 224 k-points): from 7 s (bands at 184 k-points) to 32 s (bands at 470 k-points) on 16 vCPUs (AMD EPYC), summing to 73 s.", "BoltzTraP2, band interpolation and Boltzmann transport, 3 runs (12 atoms, 6 bands): from 3 s (81 irreducible k-points) to 3 s (470 irreducible k-points) on 4 vCPUs (Intel Xeon), summing to 9 s.", "Together these used 20 vCPU-minutes."]}}